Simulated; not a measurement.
{"property": "capture of carriers at a defect's level", "host": "β-Ga₂O₃", "formula": "Ga2O3", "space_group": "C2/m", "defect": "S on a site of O next to a vacancy of Ga", "symbol": "S_O–v_Ga", "level": "(+2/+1)", "lies_on": "site 1 of Ga's 2 kinds (4 O at a mean 1.84 Å in the crystal) and site 2 of O's 3 kinds (4 Ga at a mean 2.01 Å in the crystal)", "method": "Every value is calculated by DFT, and not measured, in our plane-wave PAW DFT code. Each is under its method's name: the screened hybrid HSE06; DD-r²SCAN, which is r²SCAN with a share of 1/ε∞ = 0.265 of unscreened exact exchange; the middle-range hybrid HISS; or plain r²SCAN, whose gap is too narrow. The cell has 170 sites, on r²SCAN's lattice, with one mean-value k-point and smooth cutoffs centred on 510 eV (HSE06 and HISS) and 540 eV (DD-r²SCAN and r²SCAN). Each charge's start came from a search of many sites, shapes and spins in r²SCAN and HSE06, on an earlier build. HSE06 relaxed those starts. To find two states that a downhill path joins, one charge's structure is then given the other charge and relaxed. Each method relaxed both states at those spins, and followed each along the line through the minima, with closed shells kept unpolarised. Lower electronic states were searched for at both minima's structures, and not at the other points. The points take a looser SCF tolerance than the default, which moved a test's energy by under 0.2 meV. Where the carrier leaves its orbital on the defect, the difference of the two curves is extended as a straight line. Levels have Kumagai and Oba's correction (Phys. Rev. B 89, 195205), and count from that method's own band edges. The ions beyond the cell are added, as a second vibration that a point charge displaces, to the relaxation energies, Huang–Rhys factors, light, barriers and cross-sections. Cross-sections follow Alkauskas, Yan and Van de Walle (Phys. Rev. B 90, 075202), on each method's anharmonic curves. All take HSE06's electron–phonon coupling with the bands within 26 meV of the edge, uncorrected for the cell's charge, and a point charge's Sommerfeld factor at HSE06's harmonic mean mass. That analysis is by our own code. There is no spin–orbit coupling, dispersion term, vibrational entropy or narrowing of the gap by vibrations.", "lab_check": {"result": "This kind missed most of the marks that were set before it was compared with measurements. Only its levels passed. The figures are HSE06's, mostly for Si, Ge and GaN, and no gate oxide or silicon nitride was checked.", "levels": "Passed in HSE06 and DD-r²SCAN, and missed in the other two. 55 of 57 were found, and missed by 0.13 eV on average (10% of the gap), and by up to 0.67. DD-r²SCAN's missed by 0.13, HISS's by 0.18 and r²SCAN's by 0.28. Differences within a host missed by 0.14 eV, which is 90% of their mean size, though those over 0.2 eV had the right sign in 93% of pairs. The only three in oxides (Ga₂O₃ and ZnO) were all about 0.4 eV too shallow (34 to 71% of their depth). HSE06's gaps of GaN and AlN are 8% too narrow, and the other hybrids' 5 to 16% too wide. Oxides' gaps may be further off.", "relaxation_energies": "Missed. 20 were too large by 0.17 eV on average (53% of the measured mean), as an offset and not a factor, and the other hybrids' were larger still. In GaN about 0.07 eV of that comes from how the measured ones are defined. Changes within a host were good to 28%, and those over 0.1 eV had the right sign in 96% of pairs. Ten phonon energies were 37% too low, largely as they leave out the ions beyond the cell.", "light": "Missed. All 16 energies were too low, by 0.45 eV on average (17%; DD-r²SCAN's missed by 12% and HISS's by 11%) and by up to 1.3 in ZnO, though changes over 0.2 eV within a host all had the right sign. Ten widths in GaN were within 11% on average, but their order was unreliable.", "cross_sections": "Missed badly. 30 of 44 got a value. The 16 that release under three times their relaxation energy were off by a median factor of 10, and by up to 10⁵. The other 14 were off by a median factor of about 6,000, and by up to 10¹⁰ or more, nearly all too low, as were all 7 at attractive centres.", "barriers": "Missed. The cross-sections' own had a value for only 11, which missed by 0.02 eV on average, or as much as their size. Of the 16 classical barriers on the curves, 8 were under 0.1 eV, and the rest were 0.12 to 2.3 eV. So a high barrier or a small cross-section here doesn't show that the real capture is slow."}, "known_error": "A random sample, of 69 levels of 25 defects, was repeated in HSE06 in a cell about twice as large, at one k-point. In gaps over 2 eV the levels moved by 0.3% of the gap on average, the relaxation energies by 1.5% of their mean and the barriers by 5% of theirs. In narrower gaps those were 1.3%, 7% and 27%, the last mostly in a few cases. Cross-sections typically moved under twofold, but at worst by over 10⁵ (in Ge). By the later, fuller set of those repeats, about one in nine distances between the minima, and one in seven Huang–Rhys factors, moved by 10% or more. Searching 26 crossings in all coordinates changed their barriers by about 20% of their mean, and lowered 5 by over 0.1 eV. In a small cell, VASP's HSE06 repeated 172 sums of the two relaxation energies to 0.3% of their mean in the wider gaps, and to 0.5% in the narrower. In one more it ended in another electronic state, and was 55% higher. A barrier that rests on an extended curve is rough. Searching 61 defects again, with three times the random moves, found a lower state at 7 of their 183 stable charges (4%).", "definitions": "Q is the mass-weighted distance along the straight line from the higher charge's minimum (x = 0) to the lower's (x = 1). A charge's relaxation energy is its energy at the other's structure above its own minimum. Its phonon energy is from the cell's curvature along Q about that minimum, and its Huang–Rhys factor counts the phonons in its relaxation. A barrier on the curves is the least classical energy at which the two states meet, with the carrier at its band's edge. Tunnelling or a crossing off the line can make a real activation energy far lower, and a repulsive centre's field adds to it. Marcus's is (released − λ)²/4λ, for the mean relaxation energy λ, where the two are within twofold. A capture is inverted if it releases more than the final charge's relaxation energy. Light's energies are vertical ones, between the level and that band's edge. They're given where they lie in the gap and both charges keep the carrier on the defect, and don't show that it glows. A width is at half height, for a Gaussian. It takes one vibration along the line for all those in the cell, and so is narrower than they would give wherever soft and stiff ones both take part. A cross-section is for direct capture by many phonons alone, into one final structure, and is the coefficient over √(3kT/m), with the density-of-states mass. It leaves out capture through excited or hydrogen-like states, other vibrations, Auger capture and light, so a real one can be far larger. The carrier is taken to be in its band, though many oxides trap holes by themselves. A host's atom between the sites, with an empty site beside it, has sometimes just swung aside by about 1 Å, with its bonds whole. A small v is a vacancy.", "notes_with_values_in_HSE06_unless_they_name_another_method": ["In this host HSE06 traps a hole with no defect, about 0.24 eV from its band's edge. So a defect binds one only by as much as its level is deeper than that.", "Some of these results are doubtful; see the notes after them."], "band_gap_eV": {"HSE06": 4.21, "DD-r²SCAN": 5.54, "HISS": 5.39, "r²SCAN": 3.02}, "level_above_valence_band_eV": {"HSE06": 1.66, "DD-r²SCAN": 2.37, "HISS": 2.29, "r²SCAN": 0.85}, "distance_between_the_minima_u½Å": {"HSE06": 2.73, "DD-r²SCAN": 2.86, "HISS": 2.93, "r²SCAN": 2.56}, "longest_move_of_an_atom_Å": {"HSE06": 0.17, "DD-r²SCAN": 0.19, "HISS": 0.19, "r²SCAN": 0.16}, "part_of_each_relaxation_energy_from_ions_beyond_the_cell_eV": 0.3, "states": [{"charge": 2, "net_spin_μB": 1, "structure_in_HSE06": "One Ga lies between the sites, with 6 O at 1.84 to 2.38 Å. One S lies between the sites, with 2 O at 1.50 to 1.57 Å and 1 Ga at 2.71 Å. A 4-fold site of Ga is empty, 2.11 Å from the Ga and 1.45 Å from the S. A 4-fold site of O is empty, 3.97 Å from the Ga and 1.80 Å from the S. A 4-fold site of Ga is empty, 1.52 Å from the Ga and 4.52 Å from the S. Those two atoms are 3.13 Å apart.", "relaxation_energy_eV": {"HSE06": 1.19, "DD-r²SCAN": 1.29, "HISS": 1.35, "r²SCAN": 0.98}, "phonon_energy_meV": {"HSE06": 32, "DD-r²SCAN": 32, "HISS": 32, "r²SCAN": 31}, "Huang_Rhys_factor": {"HSE06": 32.0, "DD-r²SCAN": 35.0, "HISS": 37.0, "r²SCAN": 26.0}}, {"charge": 1, "net_spin_μB": 0, "structure_in_HSE06": "One Ga lies between the sites, with 6 O at 1.85 to 2.37 Å. One S lies between the sites, with 2 O at 1.57 to 1.67 Å and 2 Ga at 2.48 to 2.66 Å. A 4-fold site of Ga is empty, 2.07 Å from the Ga and 1.46 Å from the S. A 4-fold site of O is empty, 3.93 Å from the Ga and 1.79 Å from the S. A 4-fold site of Ga is empty, 1.56 Å from the Ga and 4.54 Å from the S. Those two atoms are 3.11 Å apart.", "relaxation_energy_eV": {"HSE06": 1.35, "DD-r²SCAN": 1.44, "HISS": 1.48, "r²SCAN": 1.22}, "phonon_energy_meV": {"HSE06": 35, "DD-r²SCAN": 36, "HISS": 35, "r²SCAN": 35}, "Huang_Rhys_factor": {"HSE06": 33.0, "DD-r²SCAN": 36.0, "HISS": 37.0, "r²SCAN": 30.0}}], "electron_capture": {"reaction": "S_O–v_Ga(+2) + e⁻ → S_O–v_Ga(+1)", "centre": "attractive", "energy_released_eV": {"HSE06": 2.55, "DD-r²SCAN": 3.17, "HISS": 3.1, "r²SCAN": 2.17}, "barrier_rests_on_an_extended_curve_in": "HSE06", "Marcus's_barrier_eV": {"HSE06": 0.33, "DD-r²SCAN": 0.59, "HISS": 0.5, "r²SCAN": 0.26}, "emitted_light_eV": {"HSE06": 1.21, "DD-r²SCAN": 1.73, "HISS": 1.62, "r²SCAN": 0.95}, "its_width_at_0_K_eV": {"HSE06": 0.58, "DD-r²SCAN": 0.59, "HISS": 0.59, "r²SCAN": 0.56}, "absorbed_light_that_frees_the_carrier_eV": {"HSE06": 3.74, "DD-r²SCAN": 4.46, "HISS": 4.45}, "doubts_on_the_cross_section": "An attractive centre often captures much faster through its hydrogen-like states.", "direct_multiphonon_cross_section_at_300_K_cm²": {"HSE06": 2.2e-16, "DD-r²SCAN": 5.9e-19, "HISS": 2.9e-18, "r²SCAN": 1.9e-15}, "its_range_among_the_hybrids_in_decades": 2.6, "in_HSE06": {"coupling_eV_per_u½Å": 0.036, "coupling_taken_at": "S_O–v_Ga(+1)", "Sommerfeld_factor_at_300_K": 15.0, "coefficient_at_300_K_cm³_per_s": 4.9e-09, "cross_section_cm²": {"150 K": 7.4e-17, "450 K": 6.3e-16}, "its_activation_energy_near_300_K_eV": 0.06}}, "hole_capture": {"reaction": "S_O–v_Ga(+1) + h⁺ → S_O–v_Ga(+2)", "centre": "repulsive", "energy_released_eV": {"HSE06": 1.66, "DD-r²SCAN": 2.37, "HISS": 2.29, "r²SCAN": 0.85}, "barrier_rests_on_an_extended_curve_in": "DD-r²SCAN", "barrier_on_the_curves_eV": {"HSE06": 0.06, "r²SCAN": 0.01}, "Marcus's_barrier_eV": {"HSE06": 0.03, "DD-r²SCAN": 0.19, "HISS": 0.14, "r²SCAN": 0.01}, "emitted_light_eV": {"HSE06": 0.47, "DD-r²SCAN": 1.08, "HISS": 0.94}, "its_width_at_0_K_eV": {"DD-r²SCAN": 0.54, "HISS": 0.55}, "absorbed_light_that_frees_the_carrier_eV": {"HSE06": 3.0, "DD-r²SCAN": 3.81, "HISS": 3.77, "r²SCAN": 2.08}, "doubts_on_the_cross_section": "A point charge overstates the repulsion of so heavy or weakly screened a carrier.", "direct_multiphonon_cross_section_at_300_K_cm²": {"HSE06": 1.5e-21, "DD-r²SCAN": 7.1e-24, "HISS": 4.6e-23, "r²SCAN": 5.2e-21}, "its_range_among_the_hybrids_in_decades": 2.3, "in_HSE06": {"coupling_eV_per_u½Å": 0.0036, "coupling_taken_at": "S_O–v_Ga(+2)", "Sommerfeld_factor_at_300_K": 1.4e-05, "coefficient_at_300_K_cm³_per_s": 9.2e-15, "cross_section_cm²": {"150 K": 3.8e-23, "450 K": 9.4e-21}, "its_activation_energy_near_300_K_eV": 0.12}}, "agreement_between_methods": {"the_level_lies": {"in the gap's lower half": "HSE06, DD-r²SCAN, HISS and r²SCAN"}, "the_lower_barrier_on_the_curves_is": {"the hole's": "HSE06, DD-r²SCAN, HISS and r²SCAN"}, "the_electron's_capture_is": {"inverted": "HSE06, DD-r²SCAN, HISS and r²SCAN"}, "the_hole's_capture_is": {"inverted": "HSE06, DD-r²SCAN and HISS", "not inverted": "r²SCAN"}, "range_of_λ_among_the_hybrids_as_percent_of_its_mean": 11}, "atoms_in_HSE06": {"orbital_that_takes_the_carrier": "By Löwdin's projections at x = 0.5 and one k-point, which can make like atoms differ, it has 50% on S1 (mostly p), 11% on O1 (mostly p), 10% on O2 (mostly p) and 7% on O4 (mostly p), and 2% on the half of the atoms that is furthest from the defect.", "bonds_and_near_distances_that_change_most_Å_from_+2_to_+1": ["Ga5–S1 2.706 → 2.478", "O2–Ga4 2.343 → 2.122", "O10–Ga7 2.343 → 2.157", "Ga4–S1 2.787 → 2.663", "O2–S1 1.568 → 1.672", "O1–Ga6 2.241 → 2.149", "O1–O4 2.846 → 2.899", "O1–O3 2.904 → 2.949", "O4–O3 2.770 → 2.798"], "columns": "atom | place at x = 0, in Å from the defect's middle | move to x = 1, in Å | moments at x = 0 and 1, in μB | Bader charges likewise", "nearest_atoms": ["Ga1 | 1.31 0.11 -0.73 | -0.03 -0.02 0.03 | 0.00 0.00 | 2.02 2.02", "S1 | -1.63 -0.50 0.15 | 0.03 -0.13 0.07 | 0.49 0.00 | 1.86 1.20", "O1 | -1.03 0.01 -1.14 | -0.01 -0.05 0.01 | 0.13 0.00 | -1.38 -1.35", "O2 | -3.02 -1.12 -0.22 | -0.12 -0.04 0.07 | 0.13 0.00 | -1.34 -1.29", "O3 | 0.73 1.47 0.66 | 0.01 0.01 0.01 | 0.00 0.00 | -1.33 -1.33", "O4 | 0.75 -1.30 0.65 | 0.09 -0.01 0.03 | 0.06 0.00 | -1.30 -1.32", "O5 | 1.25 1.53 -2.00 | -0.01 -0.01 0.02 | 0.00 0.00 | -1.31 -1.31", "O6 | 2.96 0.11 0.08 | 0.01 0.02 -0.01 | 0.01 0.00 | -1.32 -1.33", "O7 | 1.29 -1.31 -2.00 | 0.00 -0.01 0.01 | 0.00 0.00 | -1.31 -1.32", "O8 | 3.85 0.14 -3.21 | 0.00 0.00 0.00 | 0.00 0.00 | -1.31 -1.31", "Ga2 | -1.87 1.80 3.36 | -0.01 -0.01 -0.02 | 0.00 0.00 | 2.01 2.01", "Ga3 | -1.85 -1.56 3.35 | -0.02 -0.01 0.02 | 0.00 0.00 | 2.00 2.00", "Ga4 | -4.01 0.32 1.35 | 0.12 -0.05 -0.12 | 0.01 0.00 | 1.99 2.00", "O9 | -2.10 0.11 4.24 | 0.00 0.00 0.02 | 0.00 0.00 | -1.33 -1.33", "Ga5 | -0.27 -2.81 0.47 | -0.05 0.07 0.01 | 0.02 0.00 | 1.96 1.96", "O10 | -1.72 -2.79 1.76 | 0.00 -0.11 0.08 | 0.02 0.00 | -1.33 -1.33", "Ga6 | -0.45 -1.55 -2.63 | -0.04 0.02 0.07 | 0.01 0.00 | 2.03 2.03", "Ga7 | -1.86 -4.56 3.30 | 0.01 0.03 -0.04 | 0.00 0.00 | 2.04 2.05"]}, "curves_in_HSE06": {"columns": "x | Q in u½Å | the cell's energy in eV above its own minimum, of S_O–v_Ga(+2) | of S_O–v_Ga(+1). Brackets mark a point that the curve leaves out, as one charge's electrons are changing their state there or before it, and a dash one that wasn't obtained.", "points": ["-1.70 | -4.64 | 2.592 | –", "-1.24 | -3.39 | 1.397 | (4.403)", "-0.81 | -2.22 | 0.599 | (3.177)", "-0.39 | -1.07 | 0.140 | 1.977", "0.00 | 0.00 | 0.000 | 1.048", "0.25 | 0.68 | 0.057 | 0.600", "0.50 | 1.37 | 0.226 | 0.271", "0.75 | 2.05 | 0.505 | 0.069", "1.00 | 2.73 | 0.892 | 0.000", "1.36 | 3.71 | 1.606 | 0.148", "1.72 | 4.69 | (2.240) | 0.611", "2.08 | 5.67 | – | 1.413", "2.44 | 6.67 | – | 2.615"]}, "host_crystal": {"primitive_cell_Å": ["0.0000 3.0398 0.0000", "-1.3888 0.0000 5.6410", "6.1283 -1.5199 0.0022"], "supercell_matrix": [[-2, -2, -1], [-4, 1, 0], [1, -1, -2]], "nearest_image_Å": 12.6, "means_over_directions_in_r²SCAN": {"optical_permittivity": 3.78, "static_permittivity": 11.0, "mean_longitudinal_optical_phonon_meV": 80}, "masses_of_one_band_and_valley_in_HSE06": {"electron": {"density_of_states": 0.27, "harmonic_mean": 0.27}, "hole": {"density_of_states": 3.7, "harmonic_mean": 3.6}}}, "notes_on_the_results": {"notes_with_values_in_HSE06_unless_they_name_another_method": ["This S_O–v_Ga(+2) lies 0.84 eV above the lowest that was found at that charge, which lies on site 1 of Ga's 2 kinds (4 O at a mean 1.84 Å in the crystal) and site 3 of O's 3 kinds (3 Ga at a mean 1.87 Å in the crystal). The level between the two charges' lowest states is at 0.50 eV from the valence band's edge.", "In S_O–v_Ga(+2), S has left its site.", "S_O–v_Ga(+2) is never the lowest charge (a negative U), by at least 0.83 eV: +3 and 0 are equal at 2.54 eV from the valence band's edge.", "The search for starts, in HSE06 or r²SCAN, met a state well under its own lowest S_O–v_Ga(+2), at this charge or another, in which the host had rearranged further or another defect had formed. That state wasn't taken as a start.", "This S_O–v_Ga(+1) lies 2.00 eV above the lowest that was found at that charge, which lies on site 1 of Ga's 2 kinds (4 O at a mean 1.84 Å in the crystal) and site 3 of O's 3 kinds (3 Ga at a mean 1.87 Å in the crystal) and is no longer the defect as it's named. The level between the two charges' lowest states is at 0.50 eV from the valence band's edge.", "In S_O–v_Ga(+1), S has left its site.", "S_O–v_Ga(+1) is never the lowest charge among the forms that keep its name (a negative U), by at least 0.78 eV: +3 and 0 are equal at 2.54 eV from the valence band's edge.", "The search for starts, in HSE06 or r²SCAN, met a state well under its own lowest S_O–v_Ga(+1), at this charge or another, in which the host had rearranged further or another defect had formed. That state wasn't taken as a start."]}, "run_times": ["HSE06 relaxation and search for lower electronic states in our DFT code, 4 runs (169 atoms): 25 to 30 s each on one H100.", "HSE06 in our DFT code: both charges' relaxations, the points of both curves, and the searches for lower electronic states (169 atoms): 175 s on one H100.", "HSE06 relaxation of the perfect supercell, and band edges in the primitive cell, in our DFT code (170 atoms): 19 s on one H200.", "HSE06 electron–phonon couplings with the band edges in our DFT code (169 atoms): 175 s on one H100.", "DD-r²SCAN in our DFT code: both charges' relaxations, the points of both curves, and the searches for lower electronic states (169 atoms): 238 s on one H100.", "DD-r²SCAN relaxation of the perfect supercell, and band edges in the primitive cell, in our DFT code (170 atoms): 17 s on one H200.", "HISS in our DFT code: both charges' relaxations, the points of both curves, and the searches for lower electronic states (169 atoms): 241 s on one H100.", "HISS relaxation of the perfect supercell, and band edges in the primitive cell, in our DFT code (170 atoms): 51 s on one H200.", "r²SCAN in our DFT code: both charges' relaxations, the points of both curves, and the searches for lower electronic states (169 atoms): 1,007 s on 32 vCPUs (AMD EPYC 9755).", "r²SCAN relaxation of the perfect supercell, and band edges in the primitive cell, in our DFT code (170 atoms): 20 s on 32 vCPUs (AMD EPYC)."]}